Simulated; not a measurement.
{"formula": "Cs2Hg6S7", "space_group": "P4_2nm", "property": "relaxed structure and ground state", "method": {"name": "LAK", "program": "VASP 6.6.1", "in_general": "The crystal is relaxed with density functional theory in VASP, a plane-wave PAW code, using LAK, a meta-GGA functional, with spin. DFT starts from a learned potential's guess (PET-MAD or PET-OMat) where that lies near the starting structure, and from the starting structure too where the guess goes far. A few collinear magnetic orders are tried wherever a moment survives, and the relaxation keeps the starting symmetry unless such an order lowers it. All this is at 0 K, for perfectly ordered crystals, without zero-point energy, spin–orbit coupling, a Hubbard U or long-range dispersion forces. VASP gives the energies, forces and stresses, and our own optimiser moves the atoms and the cell, with the stress corrected for the finite cutoff."}, "values": {"volume_Å3_per_atom": 29.62, "density_g_per_cm3": 6.33, "formation_energy_eV_per_atom": -0.417, "band_gap_eV": 1.06, "least_direct_gap_eV": 1.06, "magnetic_order": "none"}, "structure": {"cell": {"a": 14.419, "c": 4.274}, "sites": [["Cs", "4c", 0.1703, 0.1703, 0], ["Hg", "4c", 0.4035, 0.4035, 0.1164], ["Hg", "8d", 0.0712, 0.6536, 0.0081], ["S", "2a", 0, 0, 0.2953], ["S", "4c", 0.3166, 0.3166, 0.4848], ["S", "8d", 0.0255, 0.3088, 0.5062]], "relaxed_in": "LAK", "starting_structure": "a measured one from the Crystallography Open Database", "before_relaxation": {"space_group": "P4_2nm", "cell": {"a": 14.063, "c": 4.189}, "sites": [["Cs", "4c", 0.1689, 0.1689, 0], ["Hg", "4c", 0.4008, 0.4008, 0.1013], ["Hg", "8d", 0.0741, 0.6525, 0.0085], ["S", "2a", 0, 0, 0.2851], ["S", "4c", 0.3172, 0.3172, 0.5038], ["S", "8d", 0.0207, 0.308, 0.5071]]}}, "measured": ["Measured at 215 K: a = 14.063 Å and c = 4.189 Å (Bugaris and Ibers, Acta Crystallographica E, 2008; COD 2219453). The relaxed volume is 7.3% larger. In the measured cell, the relaxed fractional coordinates put every atom within 0.09 Å of its measured place."], "notes_on_the_results": {"notes": ["Relaxed Cs₂Hg₆S₇: space group P4_2nm, 30 atoms in the primitive cell, 29.62 Å³ per atom, 6.33 g/cm³", "Neighbours: Cs has 7 S at 3.58 to 3.71 Å. Hg1 has 3 S (1 at 2.37, 1 at 2.40 and 1 at 3.23 Å, the nearest two 173° apart) [HgS₃, flat, with angles of 88, 98 and 173°; 3 more S at 3.51 to 3.56 Å]. Hg2 has 4 S at 2.53 to 2.86 Å [HgS₄, with angles of 96 to 121°]. S1 has 2 Hg at 2.40 Å (110° apart) and 2 Cs at 3.69 Å. S2 has 4 Hg (1 at 2.37, 2 at 2.86 and 1 at 3.23 Å) and 2 Cs at 3.63 and 3.71 Å. S3 has 3 Hg (1 at 2.53, 1 at 2.60 and 1 at 2.62 Å) and 2 Cs at 3.58 and 3.61 Å. The shortest Hg–Hg distance is 3.93 Å.", "Formation energy: −0.417 eV per atom, from bcc Cs (space group Im-3m), fcc Hg (space group Fm-3m, not its usual form) and orthorhombic S₈ (space group Fddd).", "Magnetism: no moments survive from a start with parallel spins.", "Band gap (LAK): 1.06 eV, direct, at Γ."]}, "run_times": {"this_calculation": ["VASP, LAK single point (30 atoms, 6 k-points, spin-polarised, light settings): 19 min on 4 vCPUs (AMD EPYC).", "VASP, LAK single point (30 atoms, 20 k-points): 7.5 min on 16 vCPUs (AMD EPYC).", "The learned potential PET-OMat, finite-difference Hessian to precondition DFT's relaxation (30 atoms): 12 s on 4 vCPUs (AMD EPYC).", "VASP, LAK relaxation (30 atoms, 6 k-points, 5 steps): 22 min on 16 vCPUs (AMD EPYC).", "VASP, LAK single point with band energies (30 atoms, 12 k-points, bands at 26 k-points): 20 min on 16 vCPUs (AMD EPYC).", "Together these used 15 vCPU-hours."]}}